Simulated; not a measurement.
{"series": "On fluorinated bixbyite In₂O₃(111), with 3.4 F per nm², one In atom takes one NH₂ after another", "what_changes": "their number", "about": "These values are gathered from the members' own records, and the series may have further members that aren't given here. A pair of members is compared in the methods that have both. The methods disagree on it if two put it in opposite orders, each by more than any stated margin, and it's otherwise too close to tell if one is within that margin. Signs are counted likewise. A percentage is null where the mean size is within the margin. Agreement between methods doesn't show that they're right.", "quantities": [{"quantity": "the energy to take up the last ligand from its acid, in eV", "methods_and_checks": ["A model of a step in thermal atomic layer etching. Materials and reagents are varied systematically, so this pair needn't be a known or workable etch. Each value is the energy of its equation's right side less the left, so a large positive one is a very unfavourable step. What isn't in square brackets is a gas. Each gas is the one written molecule, though some would condense or form dimers, as those of Al and Ga do strongly. Plane-wave PAW DFT, with no zero-point terms. Learned potentials proposed the structures, r²SCAN+rVV10 converged them, and any other method is a single point on those. RPBE has no dispersion term, so can put a state that dispersion binds, as it does a large adsorbed molecule, far too high. This sort missed our check against the temperatures at which chlorosilanes and TiCl₄ begin to etch fluoride powders, which tests only an order. Over 17 cases, the energy of an atom's whole removal from one flat face in r²SCAN+rVV10 put 28 of 38 like pairs (74%) in the measured order, where the mark was 75% and chance gives 50%. Those cases rest on seven slabs, and no other ligand or sort of surface was tested. With two or more ligands on the atom, one search alone can miss a far lower form. "], "members": [{"member": "1", "note": "[surface] + NH₃ → [In with 1 NH₂] + HF.", "r²SCAN+rVV10": 0.61, "HSE06-D3(BJ)": 0.44, "rev-vdW-DF2": 0.49, "RPBE": 0.63, "ωB97M-V": 0.56}, {"member": "2", "note": "[In with 1 NH₂] + NH₃ → [In with 2 NH₂] + HF.", "r²SCAN+rVV10": 0.84, "HSE06-D3(BJ)": 0.66, "rev-vdW-DF2": 0.73, "RPBE": 0.86, "ωB97M-V": 0.78}, {"member": "3", "note": "[In with 2 NH₂] + NH₃ → [In with 3 NH₂] + HF.", "r²SCAN+rVV10": 0.92, "HSE06-D3(BJ)": 0.74, "rev-vdW-DF2": 0.82, "RPBE": 0.95, "ωB97M-V": 0.86}], "agreement": {"margin": 0.03, "all methods but RPBE": {"on_each_member's_sign": {"agree": 3, "disagree": 0}, "on_each_pair's_order": {"agree": 3, "disagree": 0}}, "all methods": {"on_each_member's_sign": {"agree": 3, "disagree": 0}, "on_each_pair's_order": {"agree": 3, "disagree": 0}}, "HSE06-D3(BJ) against r²SCAN+rVV10": {"on_each_member's_sign": {"agree": 3, "disagree": 0}, "on_each_pair's_order": {"agree": 3, "disagree": 0}, "mean_difference": -0.177, "mean_absolute_difference_as_percent_of_the_mean_size": 22.4, "mean_absolute_difference_in_changes_between_members_as_percent_of_their_mean_size": 3.2}, "rev-vdW-DF2 against r²SCAN+rVV10": {"on_each_member's_sign": {"agree": 3, "disagree": 0}, "on_each_pair's_order": {"agree": 3, "disagree": 0}, "mean_difference": -0.11, "mean_absolute_difference_as_percent_of_the_mean_size": 13.9, "mean_absolute_difference_in_changes_between_members_as_percent_of_their_mean_size": 6.5}, "ωB97M-V against r²SCAN+rVV10": {"on_each_member's_sign": {"agree": 3, "disagree": 0}, "on_each_pair's_order": {"agree": 3, "disagree": 0}, "mean_difference": -0.0567, "mean_absolute_difference_as_percent_of_the_mean_size": 7.2, "mean_absolute_difference_in_changes_between_members_as_percent_of_their_mean_size": 3.2}, "RPBE against r²SCAN+rVV10": {"on_each_member's_sign": {"agree": 3, "disagree": 0}, "on_each_pair's_order": {"agree": 3, "disagree": 0}, "mean_difference": 0.0233, "mean_absolute_difference_as_percent_of_the_mean_size": 3.0, "mean_absolute_difference_in_changes_between_members_as_percent_of_their_mean_size": 3.2}}}, {"quantity": "the energy for the atom to leave with its ligands, in eV", "methods_and_checks": ["A model of a step in thermal atomic layer etching. Materials and reagents are varied systematically, so this pair needn't be a known or workable etch. Each value is the energy of its equation's right side less the left, so a large positive one is a very unfavourable step. What isn't in square brackets is a gas. Each gas is the one written molecule, though some would condense or form dimers, as those of Al and Ga do strongly. Plane-wave PAW DFT, with no zero-point terms. Learned potentials proposed the structures, r²SCAN+rVV10 converged them, and any other method is a single point on those. RPBE has no dispersion term, so can put a state that dispersion binds, as it does a large adsorbed molecule, far too high. This sort missed our check against the temperatures at which chlorosilanes and TiCl₄ begin to etch fluoride powders, which tests only an order. Over 17 cases, the energy of an atom's whole removal from one flat face in r²SCAN+rVV10 put 28 of 38 like pairs (74%) in the measured order, where the mark was 75% and chance gives 50%. Those cases rest on seven slabs, and no other ligand or sort of surface was tested. With two or more ligands on the atom, one search alone can miss a far lower form. "], "members": [{"member": "1", "note": "[In with 1 NH₂] → [vacancy] + InF₂(NH₂).", "r²SCAN+rVV10": 6.38, "HSE06-D3(BJ)": 5.99, "rev-vdW-DF2": 5.32, "RPBE": 3.59, "ωB97M-V": 6.42}, {"member": "2", "note": "[In with 2 NH₂] → [vacancy] + InF(NH₂)₂.", "r²SCAN+rVV10": 6.07, "HSE06-D3(BJ)": 5.78, "rev-vdW-DF2": 5.07, "RPBE": 3.28, "ωB97M-V": 6.13}, {"member": "3", "note": "[In with 3 NH₂] → [vacancy] + In(NH₂)₃.", "r²SCAN+rVV10": 5.91, "HSE06-D3(BJ)": 5.72, "rev-vdW-DF2": 4.98, "RPBE": 3.1, "ωB97M-V": 5.97}], "agreement": {"margin": 0.03, "all methods but RPBE": {"on_each_member's_sign": {"agree": 3, "disagree": 0}, "on_each_pair's_order": {"agree": 3, "disagree": 0}}, "all methods": {"on_each_member's_sign": {"agree": 3, "disagree": 0}, "on_each_pair's_order": {"agree": 3, "disagree": 0}}, "HSE06-D3(BJ) against r²SCAN+rVV10": {"on_each_member's_sign": {"agree": 3, "disagree": 0}, "on_each_pair's_order": {"agree": 3, "disagree": 0}, "mean_difference": -0.29, "mean_absolute_difference_as_percent_of_the_mean_size": 4.7, "mean_absolute_difference_in_changes_between_members_as_percent_of_their_mean_size": 42.6}, "rev-vdW-DF2 against r²SCAN+rVV10": {"on_each_member's_sign": {"agree": 3, "disagree": 0}, "on_each_pair's_order": {"agree": 3, "disagree": 0}, "mean_difference": -0.997, "mean_absolute_difference_as_percent_of_the_mean_size": 16.3, "mean_absolute_difference_in_changes_between_members_as_percent_of_their_mean_size": 27.7}, "ωB97M-V against r²SCAN+rVV10": {"on_each_member's_sign": {"agree": 3, "disagree": 0}, "on_each_pair's_order": {"agree": 3, "disagree": 0}, "mean_difference": 0.0533, "mean_absolute_difference_as_percent_of_the_mean_size": 0.9, "mean_absolute_difference_in_changes_between_members_as_percent_of_their_mean_size": 4.3}, "RPBE against r²SCAN+rVV10": {"on_each_member's_sign": {"agree": 3, "disagree": 0}, "on_each_pair's_order": {"agree": 3, "disagree": 0}, "mean_difference": -2.8, "mean_absolute_difference_as_percent_of_the_mean_size": 45.7, "mean_absolute_difference_in_changes_between_members_as_percent_of_their_mean_size": 4.3}}}, {"quantity": "the energy of the whole removal from this site, in eV", "methods_and_checks": ["A model of a step in thermal atomic layer etching. Materials and reagents are varied systematically, so this pair needn't be a known or workable etch. Each value is the energy of its equation's right side less the left, so a large positive one is a very unfavourable step. What isn't in square brackets is a gas. Each gas is the one written molecule, though some would condense or form dimers, as those of Al and Ga do strongly. Plane-wave PAW DFT, with no zero-point terms. Learned potentials proposed the structures, r²SCAN+rVV10 converged them, and any other method is a single point on those. RPBE has no dispersion term, so can put a state that dispersion binds, as it does a large adsorbed molecule, far too high. This sort missed our check against the temperatures at which chlorosilanes and TiCl₄ begin to etch fluoride powders, which tests only an order. Over 17 cases, the energy of an atom's whole removal from one flat face in r²SCAN+rVV10 put 28 of 38 like pairs (74%) in the measured order, where the mark was 75% and chance gives 50%. Those cases rest on seven slabs, and no other ligand or sort of surface was tested. With two or more ligands on the atom, one search alone can miss a far lower form. "], "members": [{"member": "1", "note": "[surface] + NH₃ → [vacancy] + InF₂(NH₂) + HF.", "r²SCAN+rVV10": 6.99, "HSE06-D3(BJ)": 6.43, "rev-vdW-DF2": 5.82, "RPBE": 4.22, "ωB97M-V": 6.97}, {"member": "2", "note": "[surface] + 2 NH₃ → [vacancy] + InF(NH₂)₂ + 2 HF.", "r²SCAN+rVV10": 7.52, "HSE06-D3(BJ)": 6.88, "rev-vdW-DF2": 6.3, "RPBE": 4.77, "ωB97M-V": 7.46}, {"member": "3", "note": "[surface] + 3 NH₃ → [vacancy] + In(NH₂)₃ + 3 HF.", "r²SCAN+rVV10": 8.28, "HSE06-D3(BJ)": 7.56, "rev-vdW-DF2": 7.02, "RPBE": 5.54, "ωB97M-V": 8.16}], "agreement": {"margin": 0.03, "all methods but RPBE": {"on_each_member's_sign": {"agree": 3, "disagree": 0}, "on_each_pair's_order": {"agree": 3, "disagree": 0}}, "all methods": {"on_each_member's_sign": {"agree": 3, "disagree": 0}, "on_each_pair's_order": {"agree": 3, "disagree": 0}}, "HSE06-D3(BJ) against r²SCAN+rVV10": {"on_each_member's_sign": {"agree": 3, "disagree": 0}, "on_each_pair's_order": {"agree": 3, "disagree": 0}, "mean_difference": -0.64, "mean_absolute_difference_as_percent_of_the_mean_size": 8.4, "mean_absolute_difference_in_changes_between_members_as_percent_of_their_mean_size": 12.4}, "rev-vdW-DF2 against r²SCAN+rVV10": {"on_each_member's_sign": {"agree": 3, "disagree": 0}, "on_each_pair's_order": {"agree": 3, "disagree": 0}, "mean_difference": -1.22, "mean_absolute_difference_as_percent_of_the_mean_size": 16.0, "mean_absolute_difference_in_changes_between_members_as_percent_of_their_mean_size": 7.0}, "ωB97M-V against r²SCAN+rVV10": {"on_each_member's_sign": {"agree": 3, "disagree": 0}, "on_each_pair's_order": {"agree": 3, "disagree": 0}, "mean_difference": -0.0667, "mean_absolute_difference_as_percent_of_the_mean_size": 0.9, "mean_absolute_difference_in_changes_between_members_as_percent_of_their_mean_size": 7.8}, "RPBE against r²SCAN+rVV10": {"on_each_member's_sign": {"agree": 3, "disagree": 0}, "on_each_pair's_order": {"agree": 3, "disagree": 0}, "mean_difference": -2.75, "mean_absolute_difference_as_percent_of_the_mean_size": 36.2, "mean_absolute_difference_in_changes_between_members_as_percent_of_their_mean_size": 2.3}}}]}